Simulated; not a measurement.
{"formula": "Pd5B2", "space_group": "C2/c", "property": "lattice thermal conductivity", "of": {"temperature_K": 300}, "method": {"name": "the phonons' Boltzmann equation with three-phonon, four-phonon and isotope scattering but none by electrons, and wave-like tunnelling between branches, on forces from r²SCAN", "program": "The DFT code, phono3py 4.13 and FourPhonon 1.3, with our own scripts for the force constants", "known_error": "In our test on six metals, against the lattice's part in published calculations that have the electrons' scattering, three came within 15% and three were about 2 to 4 times too high, and four carbides and nitrides that we checked for their high values were 4 to 9 times too high."}, "notes": ["The conductivity is a mean over directions, for the perfect lattice as it is at 0 K, whether or not that survives to this temperature.", "The force constants were fitted to the forces in 100 randomly displaced supercells, without the long-range forces of Born charges, which need a gap.", "In r²SCAN the crystal has no gap, or one of under 0.1 eV. Heat that electrons carry, which is most of a good metal's, is left out, and so is their scattering of phonons. In our test, InAs, InSb and black phosphorus, whose calculated gaps are under 0.1 eV, came within 13% of their measured conductivities. Cu, TiC and θ-TaN came within 15% of the lattice's part in published calculations that have that scattering, but W was 4 times as high. Al was about 2 to 3.5 times as high as published even without it. TiN, HfN, TaC and NbC, which were checked for their high values, were 4 to 9 times as high as published lattice parts.", "The strongest bonds set the cubic forces' share, which says little of a loosely held atom.", "The carriers' medians are weighted by the heat that each mode carries, and that of the free path needn't be the product of the other two. These medians follow whichever modes still carry the heat, so more scattering can raise them.", "Branches are counted from the lowest at each wavevector.", "The phonons' mesh has 594 wavevectors, and a listed mode's share of the heat is that of all its equivalent wavevectors together. The modes nearest Γ also stand for the longer waves that the mesh misses, so their shares, and those of the lowest frequencies, depend on the mesh.", "Tunnelling between branches is in the conductivity, and is left out of the shares of the heat and of the medians.", "The grains' walls are taken to scatter every phonon. The values by axis within one grain have the bulk crystal's tunnelling.", "An element's sites are numbered in the order in which the structure lists them.", "The heat capacity and the diffusivity too are the vibrations' alone.", "The supercells' electrons are smeared by 0.2 eV, which weakens any anomaly that comes from the Fermi surface.", "Wavevectors q are in the reciprocal axes of the conventional cell."], "values": {"conductivity_W_per_m_K": 2.8, "conductivity_by_axis_W_per_m_K": {"a": 2.4, "b": 2.4, "c": 3.5}, "isotopically_pure_conductivity_W_per_m_K": 2.8, "conductivity_in_100_nm_grains_W_per_m_K": 2.3, "conductivity_by_axis_within_one_100_nm_grain_W_per_m_K": {"a": 2.1, "b": 2.0, "c": 2.9}, "frequency_below_which_heat_is_carried_in_100_nm_grains_cm-1": {"50%": 70, "90%": 163}, "percent_of_heat_by_the_lowest_three_branches_in_100_nm_grains": 53, "lattice_thermal_diffusivity_mm2_per_s": 0.93, "isochoric_heat_capacity_MJ_per_m3_K": 2.98, "heat_carriers": {"median_free_path_nm": 9.5, "median_speed_km_per_s": 2.1, "median_lifetime_ps": 3.8, "percent_of_heat_capacity_that_carries_half_the_heat": 1.4}, "frequency_below_which_heat_is_carried_cm-1": {"50%": 60, "90%": 154}, "percent_of_heat_by_frequency_cm-1": {"0 to 25": 10, "25 to 50": 29, "50 to 75": 22, "75 to 100": 13, "100 to 125": 9, "125 to 150": 7, "150 to 175": 4, "175 to 200": 1, "200 to 225": 1, "over 225": 4}, "percent_of_heat_by_branch": {"1": 16, "2": 21, "3": 23, "4": 4, "5": 4, "6": 4, "7 to 42": 28}, "modes_that_carry_the_most_heat": [{"branch": 3, "at": "q = (0, 1/11, 0)", "equivalent_wavevectors": 2, "frequency_cm-1": 31, "speed_km_per_s": 5.0, "lifetime_ps": 28, "percent_of_heat": 3.5}, {"branch": 3, "at": "q = (0, 0, 1/9)", "equivalent_wavevectors": 2, "frequency_cm-1": 36, "speed_km_per_s": 5.2, "lifetime_ps": 20, "percent_of_heat": 3.1}, {"branch": 3, "at": "q = (0, 1/11, 1/9)", "equivalent_wavevectors": 4, "frequency_cm-1": 48, "speed_km_per_s": 4.9, "lifetime_ps": 12, "percent_of_heat": 2.9}, {"branch": 3, "at": "q = (1/3, 0, 0)", "equivalent_wavevectors": 2, "frequency_cm-1": 43, "speed_km_per_s": 4.8, "lifetime_ps": 13, "percent_of_heat": 2.4}, {"branch": 3, "at": "q = (1/3, 1/11, 0)", "equivalent_wavevectors": 4, "frequency_cm-1": 50, "speed_km_per_s": 4.5, "lifetime_ps": 8.2, "percent_of_heat": 1.9}, {"branch": 3, "at": "q = (1/3, 1/11, −1/9)", "equivalent_wavevectors": 4, "frequency_cm-1": 58, "speed_km_per_s": 4.6, "lifetime_ps": 8.4, "percent_of_heat": 1.9}, {"branch": 3, "at": "q = (1/3, 0, −1/9)", "equivalent_wavevectors": 2, "frequency_cm-1": 51, "speed_km_per_s": 4.8, "lifetime_ps": 12, "percent_of_heat": 1.7}, {"branch": 2, "at": "q = (0, 1/11, 0)", "equivalent_wavevectors": 2, "frequency_cm-1": 16, "speed_km_per_s": 2.6, "lifetime_ps": 40, "percent_of_heat": 1.4}], "heat_capacity_weighted_anharmonic_linewidth_percent_of_frequency": 3.4, "cubic_forces_at_classical_thermal_displacements_percent_of_harmonic": 19, "four_phonon_percent_of_heat_carrying_phonons_scattering": 11, "tunnelling_percent_of_conductivity": 14}, "structure": {"cell": {"a": 12.866, "b": 4.96, "c": 5.492, "beta": 97.11}, "sites": [["Pd", "4e", 0, 0.0689, 0.25], ["Pd", "8f", 0.0962, 0.4089, 0.9193], ["Pd", "8f", 0.2121, 0.0708, 0.3149], ["B", "8f", 0.1144, 0.2014, 0.5782]], "relaxed_in": "r²SCAN", "starting_structure": "a measured one from the Crystallography Open Database"}, "ground_state": {"method": "r²SCAN", "program": "dft", "energy_above_hull_meV_per_atom": 8, "magnetic_order": "none"}, "notes_on_the_results": {"notes": ["The conductivity would be 11% higher without four-phonon scattering, and unchanged in the relaxation-time approximation.", "Our own correction for the longest sound waves, which phono3py's mesh samples poorly, gives 10% of the conductivity.", "Tunnelling isn't calculated again for the mean values without four-phonon scattering, with one isotope of each element and in grains, but is held at 0.39 W/(m K).", "By the fitted force constants, the lowest optical mode at Γ is 73 cm⁻¹, with 100% of its kinetic energy on Pd (97% on Pd3); and the lowest mode of the waves that double the cell, at the zone-boundary point q = (1, 0, 0), is 42 cm⁻¹, moving the atoms mostly along b, with 96% of its kinetic energy on Pd (82% on Pd3 and 14% on Pd2).", "A separate calculation of its harmonic spectrum, by frozen waves, found no imaginary mode at its own wavevectors."]}, "run_times": {"this_property": ["Drawing of randomly displaced supercells: 2 s on 4 vCPUs (AMD EPYC).", "r²SCAN single point, 104 runs: from 19 s (42 atoms, 30 k-points) to 1.9 min (70 atoms, 60 k-points) on 16 vCPUs (AMD EPYC), summing to 85 min.", "phono3py and FourPhonon, phonon Boltzmann transport with three-phonon scattering and randomly sampled four-phonon processes, after a fit of force constants to given forces (14 atoms, 594 three-phonon q-points): 5.4 min on 16 vCPUs (Intel Xeon).", "Together these used 24 vCPU-hours."]}}